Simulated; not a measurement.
{"formula": "LiTlSrBr4", "space_group": "P2_1/m", "property": "band gap", "method": {"name": "HSE06, without phonons or spin–orbit coupling, but for the values that name the coupling", "program": "dft", "known_error": "In our tests on ten halides of Tl or Pb, HSE06 without spin–orbit coupling missed the measured gap by 0.3 eV on average, either way."}, "notes": ["HSE06's band edges were sought on its k-mesh, at points where the ground state's bands lie at or near their edges, and where its own levels pointed to a narrower gap. So a place that symmetry doesn't fix is usually taken from those bands, and is only rough.", "The change that spin–orbit coupling makes to the gap is from HSE06 made self-consistent with it.", "In our tests on five halides of Tl or Pb, HSE06's gap with the coupling was 0.4 to 1.0 eV narrower than the measured one.", "Coordinates of k are in the reciprocal axes of the conventional cell."], "values": {"band_gap_eV": 4.91, "gap_type": "indirect", "valence_top_at": "near k = (0.01, 0.27, 0.49)", "conduction_bottom_at": "near k = (0.5, 0.37, 0)", "least_direct_gap_eV": 5.18, "least_direct_gap_at": "zone-boundary point k = (0, 0, 0.5)", "band_gap_with_spin_orbit_eV": 4.54, "least_direct_gap_with_spin_orbit_eV": 4.78}, "structure": {"cell": {"a": 7.087, "b": 7.166, "c": 8.918, "beta": 108.9}, "sites": [["Li", "2e", 0.2226, 0.25, 0.3033], ["Tl", "2e", 0.7454, 0.25, 0.9395], ["Sr", "2e", 0.7703, 0.25, 0.4429], ["Br", "2e", 0.4249, 0.25, 0.1281], ["Br", "2e", 0.4328, 0.25, 0.5858], ["Br", "4f", 0.0158, 0.0066, 0.7296]], "relaxed_in": "r²SCAN+rVV10", "starting_structure": "a calculated one from the Alexandria database"}, "ground_state": {"method": "r²SCAN+rVV10", "program": "dft", "energy_above_hull_meV_per_atom": 48, "band_gap_eV": 4.39, "band_gap_with_spin_orbit_eV": 3.96, "magnetic_order": "none"}, "run_times": {"this_property": ["HSE06 single point with band energies, 2 runs (14 atoms): 20 s (12 k-points, bands at 4 k-points) and 49 s (18 k-points, bands at 9 k-points) on 16 vCPUs (Intel Xeon).", "HSE06+SOC single point with band energies (14 atoms, 12 k-points, bands at 4 k-points): 2.2 min on 16 vCPUs (Intel Xeon).", "Together these used 54 vCPU-minutes."]}}